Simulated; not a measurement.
{"film": "amorphous In–Zn oxide (In:Zn = 2:1)", "defect": "an oxygen vacancy", "method": "Plane-wave PAW DFT in VASP 6.6.1, with the potentials In_d, Ga_d_GW, Zn, O and H, at 450 eV, in a periodic amorphous cell of about 72 metal atoms, made self-consistent at the one k-point (¼, ¼, ¼). Each run begins with a rough one in PBEsol, which in a charged cell gives a BRMIX warning, as it starts from neutral atoms. Every run is a single point at a structure that r²SCAN relaxed in our DFT code, in a cell that a learned potential had quenched. A defect's structure is a minimum from a search about one site. It needn't be the lowest there, nor its charge the stable one. The cell has one defect for about 100 O, and a uniform background cancels any charge. Its O are matched to the perfect film's by the least movement, which also names any vacant site, and a distance from the defect is from the nearest of that site and its H. The O K edge is the absorption of X-rays by one O's 1s electron, in the dipole approximation, as the mean of three polarisations. The cell is made self-consistent, without spin, with a whole 1s electron or half of one taken from that O and from the cell, in the meta-GGA r²SCAN or LAK. With that density held, the empty levels are found at four special k-points. A line's energy is its level, plus the cost in total energy of the whole hole in the same functional, plus one constant for each method, which puts crystalline ZnO's highest peak at 537.6 eV, the median of seven published spectra, which span 1.1 eV. Lines are Gaussians, 1 eV wide at half height, and there are no vibrations or excitations of a second electron. Everything is for 528 to 548 eV. The edge is where the cross-section first reaches 0.25 Mb, the mean energy is weighted by it, and a peak is a maximum that stands out by 3% of the highest. An initial-state shift is the depth of r²SCAN's 1s level with no hole, less the mean in the perfect cell. For that, the levels of the half of the atoms that lie furthest from the defect are aligned with the perfect cell's. The O is the hydroxyl's, or at a vacancy the one within 4 Å whose level the vacancy changes most, up or down. It's compared with the O at the same site of the perfect film. A film's spectrum would be the mean over all its O. In, Ga and Zn count as bonded to O within 2.65, 2.35 and 2.5 Å, and to H within 2.45, 2.2 and 2.25, and H to O within 1.3.", "film's_making": "The film is modelled by 8 cubic, periodic and stoichiometric cells of 168 atoms, with no surface and no hydrogen of their own. A learned potential cooled each from a melt, at 30 K/ps from 1,900 to 700 K, at no pressure. Most compositions were cooled more slowly, but those like this one then tend to crystallise. r²SCAN relaxed the cells to zero pressure, though a cube keeps a shear stress of about 1 GPa, and aged them: it put a vacancy (neutral, and +2) or a proton at each O, or a hydride beside each metal atom, relaxed, undid that and relaxed again, and kept any form that was over 0.04 eV lower with no O–O or metal–metal bond. A wider search can still find lower ones. A sputtered or ALD film isn't made so, and its structure may differ.", "known_errors": "At three sites in r²SCAN with a whole hole, a 3×3×3 mesh in place of the four k-points changed the cross-section by 1% on average, and moved the edge and peaks by at most 0.1 eV, though a faint peak can come or go. No larger cell was tried, and no second code has repeated a spectrum.", "lab_check": "Six measured peaks of crystalline β-Ga₂O₃, In₂O₃ and Mg(OH)₂ were compared with our nearest ones. On the scale that we had fixed beforehand, from the highest peaks of ZnO and MgO, r²SCAN's with a whole hole were 1.0 eV off on average, or 30% of the peaks' spacing, which misses our bar of 15%. That matched different peaks of MgO, so after seeing the spectra we set the scale here on ZnO alone. On it the miss is 0.5 eV (15%) with a whole hole in either functional, which is no fresh test. Half a hole does as well on the oxides, but gives no separate first peak in the hydroxide. The heights weren't checked, and we found no measured spectrum of a film like these or of a defect.", "series": "O K edges: oxygen vacancies in amorphous In–Zn oxide (In:Zn = 2:1)", "cell": {"name": "cell 3, site 147", "atoms_with_no_defect": "In48 Zn24 O96", "side_Å": 13.03, "film's_density_g/cm³": 6.48}, "charge": "0", "metals_about_the_vacant_site_in_the_perfect_film": "In3Zn", "atoms_within_4_Å_of_the_defect_or_described_below,_by_their_numbers_in_this_cell,_xyz_in_Å": "the vacant site: 0.00 0.00 0.00; O 89: -0.85 1.15 -0.79; In 11: 0.32 -1.64 1.01; In 1: 2.11 0.07 -0.39; In 32: -0.39 2.25 0.90; Zn 55: -2.53 0.31 -1.23; O 104: 1.56 1.59 -1.91; O 103: -0.19 -2.83 -0.79; In 22: -0.20 -1.41 -2.60; O 98: 1.00 1.47 2.38; O 133: -1.37 -1.37 2.27; O 142: 1.88 -1.08 -2.34; O 77: 2.23 -1.38 1.92; In 19: -0.42 2.04 -2.70; O 83: -2.35 -1.44 -2.02; O 164: -1.76 1.87 2.62; O 166: -3.62 0.50 0.34; In 47: -2.91 0.12 2.25; O 97: 3.25 1.88 0.33", "about_this_form": ["In r²SCAN this form's highest filled level lies over the conduction edge or within 0.3 eV of it, so in a larger cell the band may take its electrons."], "O": "atom 77", "is": "the most changed O within 4 Å", "neighbours_(and_how_many_O_each_metal_has)": "In at 2.05 Å (5 O), In at 2.13 Å (4 O), In at 2.19 Å (5 O)", "from_the_defect_Å": 3.24, "in_the_perfect_film": "In at 2.11 Å (5 O), In at 2.13 Å (5 O), In at 2.32 Å (5 O), In at 2.33 Å (6 O)", "moved_from_there_Å": 0.38, "initial-state_shift_in_r²SCAN_eV": -0.04, "of_which_the_change_from_the_perfect_film_eV": -0.57, "absorption_in_the_perfect_film": {"cross-section_in_Mb_at_every_0.5_eV_from_528_eV": {"r²SCAN, whole hole": "0.00 0.00 0.00 0.00 0.01 0.03 0.09 0.22 0.47 0.85 1.21 1.27 0.98 0.73 0.67 0.66 0.67 0.68 0.62 0.52 0.50 0.52 0.53 0.52 0.47 0.41 0.40 0.43 0.43 0.41 0.37 0.34 0.34 0.32 0.27 0.26 0.28 0.31 0.36 0.41 0.45", "r²SCAN, half a hole": "0.00 0.00 0.00 0.00 0.02 0.06 0.14 0.28 0.49 0.80 1.20 1.34 1.13 0.95 0.84 0.84 0.90 0.88 0.73 0.64 0.64 0.66 0.68 0.64 0.54 0.49 0.52 0.54 0.54 0.48 0.42 0.43 0.40 0.32 0.30 0.30 0.32 0.37 0.42 0.46 0.49", "LAK, whole hole": "0.00 0.00 0.00 0.00 0.01 0.03 0.10 0.23 0.49 0.85 1.20 1.25 0.97 0.73 0.66 0.63 0.62 0.63 0.59 0.49 0.47 0.50 0.51 0.50 0.45 0.39 0.39 0.42 0.42 0.41 0.37 0.34 0.34 0.31 0.26 0.26 0.28 0.31 0.36 0.40 0.44"}, "peaks_in_eV_(and_Mb)": {"r²SCAN, whole hole": "533.3 (1.30)", "r²SCAN, half a hole": "533.4 (1.35), 536.2 (0.91), 541.7 (0.55)", "LAK, whole hole": "533.3 (1.28), 541.9 (0.42)"}, "edge_eV": {"r²SCAN, whole hole": 531.58, "r²SCAN, half a hole": 531.42, "LAK, whole hole": 531.54}, "mean_energy_eV": {"r²SCAN, whole hole": 538.06, "r²SCAN, half a hole": 538.11, "LAK, whole hole": 538.03}}, "absorption_with_the_defect": {"cross-section_in_Mb_at_every_0.5_eV_from_528_eV": {"r²SCAN, whole hole": "0.00 0.00 0.01 0.04 0.11 0.21 0.34 0.47 0.55 0.60 0.58 0.50 0.58 0.84 1.05 0.96 0.76 0.65 0.61 0.56 0.51 0.47 0.45 0.45 0.45 0.44 0.45 0.44 0.41 0.36 0.33 0.31 0.26 0.24 0.27 0.32 0.36 0.40 0.43 0.44 0.49", "r²SCAN, half a hole": "0.00 0.01 0.07 0.17 0.24 0.32 0.41 0.48 0.55 0.62 0.57 0.54 0.70 1.02 1.18 1.10 0.95 0.85 0.75 0.67 0.64 0.61 0.60 0.56 0.53 0.55 0.57 0.53 0.45 0.41 0.38 0.32 0.28 0.30 0.33 0.36 0.41 0.44 0.44 0.49 0.55", "LAK, whole hole": "0.00 0.00 0.01 0.05 0.13 0.22 0.35 0.46 0.55 0.59 0.57 0.51 0.62 0.89 1.02 0.89 0.70 0.60 0.57 0.54 0.50 0.46 0.43 0.43 0.44 0.44 0.45 0.44 0.40 0.35 0.32 0.29 0.24 0.23 0.27 0.31 0.35 0.40 0.43 0.44 0.50"}, "peaks_in_eV_(and_Mb)": {"r²SCAN, whole hole": "532.7 (0.61), 535.1 (1.06)", "r²SCAN, half a hole": "532.5 (0.62), 535.0 (1.18)", "LAK, whole hole": "532.6 (0.60), 535.0 (1.02)"}, "edge_eV": {"r²SCAN, whole hole": 530.65, "r²SCAN, half a hole": 530.09, "LAK, whole hole": 530.61}, "mean_energy_eV": {"r²SCAN, whole hole": 538.17, "r²SCAN, half a hole": 538.04, "LAK, whole hole": 538.14}}, "change_from_the_perfect_film_eV": {"edge": {"r²SCAN, whole hole": -0.93, "r²SCAN, half a hole": -1.32, "LAK, whole hole": -0.94}, "mean energy": {"r²SCAN, whole hole": 0.11, "r²SCAN, half a hole": -0.07, "LAK, whole hole": 0.11}}, "run_times": ["r²SCAN ground state, with core levels and field gradients, in VASP, 2 runs (167 to 168 atoms): 628 to 779 s each on 16 vCPUs (Intel Xeon).", "r²SCAN single point with a core hole, and its absorption at that density, in VASP, 2 runs (167 to 168 atoms): 1,850 to 2,189 s each on 16 vCPUs (AMD EPYC).", "r²SCAN single point with half a core hole, and its absorption at that density, in VASP, 2 runs (167 to 168 atoms): 2,653 to 4,535 s each on 16 vCPUs (AMD EPYC).", "LAK single point with a core hole, and its absorption at that density, in VASP, 2 runs (167 to 168 atoms): 1,887 to 2,517 s each on 16 vCPUs (AMD EPYC).", "LAK ground state, with core levels and field gradients, in VASP, 2 runs (167 to 168 atoms): 573 to 829 s each on 16 vCPUs (AMD EPYC)."]}